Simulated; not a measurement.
{"molecule": "AlF3(C2H4)", "what": "The cross section and rate for the ionisation of (ethylene)trifluoroaluminium by electrons, with its polarisability, in the gas", "formula": "C2H4AlF3", "ligands": {"C2H4": "ethylene"}, "about": "Each species is calculated as one molecule in vacuum, in its lowest form found. Molecules are chosen to fill series, and some have never been made.", "series": ["The ions of MF3(C2H4), in the gas", "The ions of Al(C2H4)X3, in the gas", "The ions of AlF3L (L neutral), in the gas"], "method": {"structure": "The lowest form found of the neutral, a singlet, from starts that the learned potential OrbMol-v2 proposed. It was relaxed in ωB97X-D3(BJ), in PySCF.", "cross_section": "The binary-encounter-Bethe (BEB) model of Kim and Rudd (Phys. Rev. A 50, 3954), a formula with no fitted constant, on the binding and kinetic energies of Hartree–Fock orbitals from PySCF 2.15.1. Those are in def2-TZVP. The level with the largest share (95%) of the orbital that ωB97X-D3(BJ)'s ion lacks is moved to ωB97M-V's vertical ionisation energy, as is any that lies above that, and the others keep Hartree–Fock's energies, which are often too deep. The rates depend strongly on those levels, so they're rougher than the peak. It's the total over all the ions that a collision gives, but leaves out excitation followed by autoionisation. Orbitals of like energies are listed together. Atoms beyond Ne have that basis uncontracted, and SBKJC core potentials, after Huo and Kim (Chem. Phys. Lett. 319, 576). Ionisation from those cores is left out.", "on_G₀W₀'s_levels": "The same sum, on ωB97X-D3(BJ)'s orbitals in that basis, with their binding energies from PySCF's G₀W₀ (density-fitted, by analytic continuation), and with no level moved. Each estimates a band of the photoelectron spectrum, without spin–orbit coupling, though beyond about 20 eV a real band often breaks up into satellites. Levels that DFT puts deeper than 40 eV only keep DFT's energies, and are marked so. A level's make-up is Löwdin's, in the free atoms' orbitals.", "dipole_and_polarisability": "ωB97M-V without its VV10 term, in PySCF, with all electrons in x2c-TZVPPall and diffuse functions. The polarisability is the electronic part alone, from the dipole in small static fields."}, "checks_against_measurements": ["On 13 measured peak cross sections of main-group molecules (etchants, CO2 and halides of Si, Ga, Ge and Sn), BEB on Hartree–Fock's levels is off by a mean of 1.54 Å² (20.6%), and it misses the limits that were set beforehand (20% in values, 50% in their differences, and 85% of those with the right sign). Its mean signed error is -9.8%, and its largest is 3.71 Å². Its differences between related molecules are 38% off, and 10 of the 11 that are clearly not zero have the right sign. On those 13, BEB on G₀W₀'s levels is off by 22.7%, and misses the limits too. On 7 more (alcohols, oxides of nitrogen and C2H2), which are too few to judge, the two are off by 12.5% and 20.6%, or 16.1% and 19.5% with a rough value for SiMe4.", "The rates, and the cross sections away from the peak, aren't checked.", "On 240 measured photoelectron bands up to 20 eV, of 50 small closed-shell molecules with no metal (matched in order), G₀W₀ is off by a mean of 0.24 eV (1.6%) and at most 1.0 eV, which passes the limit of 3% that was set beforehand. On 58 measured first bands of closed shells, many with heavy atoms, G₀W₀ is off by a mean of 0.15 eV (1.3%) and at most 0.5 eV, which passes the limit of 3% that was set beforehand. Radicals' aren't checked.", "On 16 measured polarisabilities (of hydrides, halides, three metallocenes and OsO4), ωB97M-V is off by a mean of 0.31 Å³ (3.6%), which passes the limit of 6% that was set beforehand, as do its trends. It had no case like this one, so this counts as unchecked."], "vertical_ionisation_energy_eV": {"ωB97M-V": 12.39, "PBE0-D3(BJ)": 12.19, "r²SCAN-D4": 11.88, "B2GP-PLYP-D3(BJ)": 12.51, "CCSD(T)": 12.74}, "Hartree–Fock_orbitals_[binding_eV,kinetic_eV,electrons]": [[12.8, 32.7, 2, "moved to the ionisation energy"], [15.5, 30.9, 2], [16.3, 85.5, 2], [16.8, 81.2, 6], [17.0, 79.6, 2], [17.3, 70.3, 2], [17.8, 68.0, 2], [17.9, 49.2, 2], [17.9, 78.6, 2], [19.1, 69.3, 2], [19.4, 29.3, 2], [23.4, 34.3, 2], [30.3, 40.3, 2], [41.7, 103.9, 6], [307.5, 435.9, 4], [714.2, 1013.4, 6]], "BEB_cross_section_Å²": {"15 eV": 0.206, "20 eV": 1.36, "30 eV": 4.4, "50 eV": 7.58, "70 eV": 8.77, "100 eV": 9.17, "200 eV": 8.06, "500 eV": 5.13, "1000 eV": 3.22}, "its_peak": {"eV": 100, "Å²": 9.17}, "BEB_rate_coefficient_for_Maxwellian_electrons_m³_per_s": {"kT = 2 eV": {"value": 3.6e-17, "with_the_methods'_highest_and_lowest_ionisation_energies": [3.1e-17, 4.5e-17]}, "kT = 3 eV": {"value": 5.1e-16, "with_the_methods'_highest_and_lowest_ionisation_energies": [4.7e-16, 5.8e-16]}, "kT = 5 eV": {"value": 5.4e-15, "with_the_methods'_highest_and_lowest_ionisation_energies": [5.2e-15, 5.7e-15]}, "kT = 10 eV": {"value": 4.1e-14, "with_the_methods'_highest_and_lowest_ionisation_energies": [4.1e-14, 4.3e-14]}}, "on_G₀W₀'s_levels": {"G₀W₀_levels_[binding_eV,kinetic_eV,electrons,make-up]": [[12.7, 44.8, 2, "71% C 2p, 25% F 2p"], [14.3, 87.3, 2, "100% F 2p"], [14.7, 79.6, 4, "92% F 2p"], [14.8, 65.6, 2, "66% F 2p"], [15.1, 52.8, 2, "45% F 2p, 28% C 2p"], [15.1, 81.4, 2, "97% F 2p"], [15.5, 65.2, 2, "73% F 2p"], [16.0, 79.1, 4, "94% F 2p"], [16.7, 36.4, 2, "68% C 2p, 24% H 1s"], [17.3, 68.2, 2, "79% F 2p"], [18.2, 26.5, 2, "66% C 2p, 27% H 1s"], [21.4, 35.2, 2, "35% H 1s, 35% C 2s"], [26.6, 41.0, 2, "64% C 2s, 20% H 1s"], [36.1, 104.6, 6, "89% F 2s"], [281.4, 435.4, 4, "99% C 1s", "DFT's"], [672.6, 1012.9, 6, "100% F 1s", "DFT's"]], "BEB_cross_section_Å²": {"15 eV": 0.178, "20 eV": 1.97, "30 eV": 5.4, "50 eV": 8.87, "70 eV": 10.1, "100 eV": 10.5, "200 eV": 9.1, "500 eV": 5.76, "1000 eV": 3.6}, "its_peak": {"eV": 96, "Å²": 10.5}, "BEB_rate_coefficient_for_Maxwellian_electrons_m³_per_s": {"kT = 2 eV": 4.5e-17, "kT = 3 eV": 6.7e-16, "kT = 5 eV": 7e-15, "kT = 10 eV": 5.1e-14}, "agreement": "Its first level, at 12.74 eV, is 3% above ωB97M-V's vertical ionisation energy. Its peak is 14% above that on Hartree–Fock's levels, and its rate at kT = 3 eV is 32% above theirs."}, "in_ωB97M-V": {"dipole_moment_D": 4.19, "mean_polarisability_Å³": 6.89}, "atoms_in_ωB97X-D3(BJ)_Å": "Al 0.000 0.000 0.000; F -1.210 -0.004 -1.128; F -0.439 0.041 1.594; F 1.443 0.691 -0.423; C 0.522 -2.281 -0.802; C 0.962 -2.232 0.461; H 1.133 -1.921 -1.625; H -0.449 -2.695 -1.051; H 1.942 -1.829 0.701; H 0.365 -2.606 1.286", "run_times": ["ωB97X-D3(BJ) relaxations of a neutral species, with its vibrations, and its single points in four functionals and with spin–orbit coupling, and its ions at that structure, its Hartree–Fock orbitals and its dipole in small fields, in PySCF (10 atoms): 509 s on 4 vCPUs (Intel Xeon).", "ωB97X-D3(BJ) single points of a neutral and its cation, with the neutral's Hartree–Fock orbitals and G0W0 levels, in PySCF (10 atoms): 42 s on 4 vCPUs (Intel Xeon)."]}